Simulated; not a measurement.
{"conductor": "Ni2Al3 (D513)", "space_group": "P-3m1 (164)", "shape": "a free-standing (10-10) film with both faces ending in Al", "atoms_in_the_bare_cut's_repeat": "Al25Ni16", "nominal_thickness_nm_at_r²SCAN's_lattice": 2.84, "series": ["The (10-10) films of Ni2Al3 (D513) with both faces ending in Al", "Conductors' bare films of about 3 nm in thickness"], "about": "The ballistic conductance counts the channels that are open along the current, with the atoms at rest. It's the most that this perfect periodic structure could pass, with ideal contacts, and isn't a resistivity: a real line conducts far less once it's longer than a mean free path, and roughness can scatter its surface's states most.", "method": "Plane-wave PAW DFT in VASP, in r²SCAN, PBEsol and RPBE, at 450 eV, with the datasets Al and Ni, about 15 Å of vacuum and no dipole correction. The structure is r²SCAN's, and in PBEsol and RPBE it's scaled evenly to that method's own bulk volume, without being relaxed again. The self-consistent run, which gives the work function, has a Gaussian smearing of 0.06 eV, and k-points that span 60 Å or more. In its fixed potential we took the bands and their slopes at 120 k-points in r²SCAN. Our own script then continued each level linearly across its cell of that mesh, found the chemical potential at 300 K, and averaged the number of open channels over the electrons' energies. The bulk's values are calculated likewise, along the same direction. The nominal thickness is that of a layer that holds the conductor's atoms at the bulk's mean volume for an atom. The excess energy is at 0 K, over as much of the bulk crystal as its atoms make, with the rest as Al metal. That is a lower bound, as the conductor may form a richer compound before it can stand beside that element. 1 fΩ m² is 10⁻¹⁵ Ω m², and one quantum is 77.5 µS.", "structure_found_by": "It's a flat cut through the crystal. It keeps r²SCAN's bulk lattice along its plane, in the shortest repeat. PBEsol relaxed all its atoms, both as cut and from a shaken start with no symmetry. The shaken one ended no lower, to within 11 meV, so r²SCAN then relaxed the other. Longer repeats and other packings weren't searched, so it needn't be the lowest form, and a real film might reconstruct or break up. r²SCAN's relaxation has 0.1 eV of smearing, and k-points that span 40 Å or more. With those it also tried a start with parallel moments and one with mixed signs. No moment of 0.1 μB stayed that lowers the cell by 3 meV, so the final runs start with no spin.", "tests": "Our sums gave free electrons' exact conductance within 1% in one, two and three dimensions, but they can miscount at a node or a small gap, usually upwards, unless the mesh there is very fine. Several metals' bulk conductances are within about 1% of those that a second code, our DFT code, gave by another method, and CoSi's and CuAl2's within 3%. A finer mesh moved most tested bulks' by at most about 1%. In seven films, of Cu, Ru, Mo, NiAl, MoP, CoSi and NbAs, a cutoff of 600 eV, 5 Å more vacuum, denser k-points or a finer mesh for the bands moved r²SCAN's conductance by at most 1.1%, its excess energy by 0.4% and its work function by 0.03 eV (0.7%). ", "lab_check": "The conductance hasn't been checked against measurements. The work functions missed our check, on 24 clean faces of ten elements, in films of 1.5 nm or more, against Derry, Kern and Worth's recommended values (as arXiv:1902.07811 quotes them). On average r²SCAN's were 0.28 eV (5.9%) off, PBEsol's 0.20 eV (4.2%) and RPBE's 0.41 eV (8.7%), mostly too low, where our mark was 5%. Their changes between faces were 38 to 43% off, against a mark of 35%, though about 89% had the right sign.", "results": {"r²SCAN": {"ballistic_conductance_along": {"[1-210]": {"in_quanta_of_2e2_over_h_per_nm_of_width": 19.0, "per_area_of_the_cross_section_per_fOhm_m2": 0.519, "the_bulk's_per_fOhm_m2": 0.569, "over_the_bulk's": 0.912, "quanta_with_the_chemical_potential_shifted_by_eV": {"-0.2": 19.9, "-0.1": 18.7, "+0.1": 19.2, "+0.2": 19.7}, "conductivity_over_the_bulk's_if_all_states_had_one_lifetime": 0.773}, "[0001]": {"in_quanta_of_2e2_over_h_per_nm_of_width": 12.8, "per_area_of_the_cross_section_per_fOhm_m2": 0.35, "the_bulk's_per_fOhm_m2": 0.427, "over_the_bulk's": 0.82, "quanta_with_the_chemical_potential_shifted_by_eV": {"-0.2": 14.2, "-0.1": 13.1, "+0.1": 12.6, "+0.2": 13.6}, "conductivity_over_the_bulk's_if_all_states_had_one_lifetime": 0.726}}, "density_of_states_at_the_chemical_potential_per_eV_and_atom_of_the_conductor": 0.251, "the_bulk's_density_of_states": 0.245, "work_function_eV": 3.99, "excess_energy_eV_per_atom": 0.094, "excess_energy_per_nominal_surface_J_m2": 1.59}, "PBEsol": {"lengths_scaled_by": 1.0001, "ballistic_conductance_along": {"[1-210]": {"in_quanta_of_2e2_over_h_per_nm_of_width": 19.8, "per_area_of_the_cross_section_per_fOhm_m2": 0.539, "the_bulk's_per_fOhm_m2": 0.596, "over_the_bulk's": 0.904, "quanta_with_the_chemical_potential_shifted_by_eV": {"-0.2": 20.5, "-0.1": 19.2, "+0.1": 20.1, "+0.2": 20.7}, "conductivity_over_the_bulk's_if_all_states_had_one_lifetime": 0.766}, "[0001]": {"in_quanta_of_2e2_over_h_per_nm_of_width": 13.6, "per_area_of_the_cross_section_per_fOhm_m2": 0.371, "the_bulk's_per_fOhm_m2": 0.462, "over_the_bulk's": 0.803, "quanta_with_the_chemical_potential_shifted_by_eV": {"-0.2": 14.9, "-0.1": 13.6, "+0.1": 13.6, "+0.2": 14.5}, "conductivity_over_the_bulk's_if_all_states_had_one_lifetime": 0.71}}, "density_of_states_at_the_chemical_potential_per_eV_and_atom_of_the_conductor": 0.279, "the_bulk's_density_of_states": 0.273, "work_function_eV": 4.0, "excess_energy_eV_per_atom": 0.096, "excess_energy_per_nominal_surface_J_m2": 1.62}, "RPBE": {"lengths_scaled_by": 1.017, "ballistic_conductance_along": {"[1-210]": {"in_quanta_of_2e2_over_h_per_nm_of_width": 19.4, "per_area_of_the_cross_section_per_fOhm_m2": 0.521, "the_bulk's_per_fOhm_m2": 0.576, "over_the_bulk's": 0.904, "quanta_with_the_chemical_potential_shifted_by_eV": {"-0.2": 20.2, "-0.1": 18.8, "+0.1": 19.8, "+0.2": 20.6}, "conductivity_over_the_bulk's_if_all_states_had_one_lifetime": 0.776}, "[0001]": {"in_quanta_of_2e2_over_h_per_nm_of_width": 13.2, "per_area_of_the_cross_section_per_fOhm_m2": 0.354, "the_bulk's_per_fOhm_m2": 0.449, "over_the_bulk's": 0.788, "quanta_with_the_chemical_potential_shifted_by_eV": {"-0.2": 14.8, "-0.1": 13.4, "+0.1": 13.3, "+0.2": 14.4}, "conductivity_over_the_bulk's_if_all_states_had_one_lifetime": 0.696}}, "density_of_states_at_the_chemical_potential_per_eV_and_atom_of_the_conductor": 0.293, "the_bulk's_density_of_states": 0.286, "work_function_eV": 3.91, "excess_energy_eV_per_atom": 0.083, "excess_energy_per_nominal_surface_J_m2": 1.35}}, "agreement_on_the_conductance_per_area": {"[1-210]": {"range_across_methods_as_percent_of_their_mean": 4, "it_is": "below the bulk's in every method"}, "[0001]": {"range_across_methods_as_percent_of_their_mean": 6, "it_is": "below the bulk's in every method"}}, "inside_the_film": {"about": "In r²SCAN. The shares of the conductance along [1-210] weigh each state by its projections on the atoms' spheres, which favour d orbitals.", "layers": 25, "spacings_of_the_top_layers_in_the_bulk_and_here_A": [[1.155, 1.076], [1.155, 1.177], [1.155, 1.123]], "percent_of_the_conductance_by_layer_from_the_top": [["Al", 0.8], ["AlNi", 4.5], ["AlNi", 5.4], ["Al", 0.5], ["AlNi", 6.0], ["AlNi", 6.6], ["Al", 0.6], ["AlNi", 6.4], ["AlNi", 5.9], ["Al", 0.6], ["AlNi", 5.9], ["AlNi", 6.3], ["Al", 0.6], ["AlNi", 6.3], ["AlNi", 5.9], ["Al", 0.6], ["AlNi", 5.9], ["AlNi", 6.4], ["Al", 0.6], ["AlNi", 6.6], ["AlNi", 6.0], ["Al", 0.5], ["AlNi", 5.4], ["AlNi", 4.5], ["Al", 0.8]], "surface_states": {"about": "States with over three quarters of their weight within 5 Å of the outermost atoms. We haven't tested which of them are topological.", "percent_of_the_conductance": 0, "percent_of_the_atoms_that_lie_there": 39}}, "structure_in_r²SCAN": {"repeat_A": [[4.0005, 0.0, 0.0], [0.0, 4.8657, 0.0]], "currents'_directions": {"[1-210]": [1.0, 0.0, 0.0], "[0001]": [0.0, 1.0, 0.0]}, "atoms_A": [["Al", 0.0, 0.295, 7.559], ["Ni", 2.0, 0.668, 8.616], ["Al", 2.0, 3.099, 8.655], ["Ni", 0.0, 4.119, 9.763], ["Al", 0.0, 1.697, 9.861], ["Al", 2.0, -0.032, 10.935], ["Ni", 0.0, 0.696, 12.118], ["Al", 0.0, 3.147, 12.114], ["Ni", 2.0, 4.137, 13.255], ["Al", 2.0, 1.694, 13.261], ["Al", 0.0, -0.02, 14.424], ["Ni", 2.0, 0.703, 15.565], ["Al", 2.0, 3.144, 15.579], ["Ni", 0.0, 4.143, 16.728], ["Al", 0.0, 1.7, 16.725], ["Al", 2.0, -0.004, 17.882], ["Ni", 0.0, 0.709, 19.038], ["Al", 0.0, 3.153, 19.035], ["Ni", 2.0, 4.151, 20.196], ["Al", 2.0, 1.709, 20.193], ["Al", 0.0, 0.0, 21.35], ["Ni", 2.0, 0.715, 22.504], ["Al", 2.0, 3.157, 22.507], ["Ni", 0.0, 4.156, 23.662], ["Al", 0.0, 1.713, 23.665], ["Al", 2.0, 0.004, 24.818], ["Ni", 0.0, 0.723, 25.972], ["Al", 0.0, 3.166, 25.975], ["Ni", 2.0, 4.163, 27.135], ["Al", 2.0, 1.721, 27.121], ["Al", 0.0, 0.02, 28.276], ["Ni", 2.0, 0.729, 29.445], ["Al", 2.0, 3.172, 29.439], ["Ni", 0.0, 4.17, 30.582], ["Al", 0.0, 1.719, 30.586], ["Al", 2.0, 0.032, 31.765], ["Ni", 0.0, 0.747, 32.937], ["Al", 0.0, 3.169, 32.839], ["Ni", 2.0, 4.197, 34.084], ["Al", 2.0, 1.767, 34.045], ["Al", 0.0, -0.295, 35.141]]}, "run_times": ["r²SCAN relaxation of a bulk crystal, in VASP, 4 runs (1 to 5 atoms): 12 to 247 s each on 16 vCPUs (AMD EPYC).", "r²SCAN bands of a bulk crystal, in VASP (5 atoms): 416 s on 32 vCPUs (AMD EPYC).", "PBEsol relaxation of a bulk crystal, in VASP, 4 runs (1 to 5 atoms): 6 to 65 s each on 16 vCPUs (AMD EPYC, Intel Xeon).", "PBEsol bands of a bulk crystal, in VASP (5 atoms): 139 s on 32 vCPUs (AMD EPYC).", "RPBE relaxation of a bulk crystal, in VASP, 4 runs (1 to 5 atoms): 6 to 54 s each on 16 vCPUs (AMD EPYC).", "RPBE bands of a bulk crystal, in VASP (5 atoms): 192 s on 32 vCPUs (AMD EPYC).", "PBEsol relaxation of a film, in VASP, 2 runs (41 atoms): 849 to 1,987 s each on 32 vCPUs (AMD EPYC, Intel Xeon).", "r²SCAN relaxation of a film, in VASP (41 atoms): 1,693 s on 32 vCPUs (AMD EPYC).", "r²SCAN single point of a film, in VASP, 2 runs (41 atoms): 2,832 to 38,621 s each on 32 vCPUs (AMD EPYC, Intel Xeon).", "r²SCAN bands of a film, in VASP (41 atoms): 4,272 s on 32 vCPUs (AMD EPYC).", "r²SCAN single point of a bulk crystal, in VASP, 2 runs (1 to 5 atoms): 20 to 590 s each on 16 vCPUs (AMD EPYC).", "PBEsol bands of a film, in VASP (41 atoms): 2,839 s on 32 vCPUs (Intel Xeon).", "PBEsol single point of a bulk crystal, in VASP, 2 runs (1 to 5 atoms): 5 to 323 s each on 16 vCPUs (AMD EPYC).", "RPBE bands of a film, in VASP (41 atoms): 2,811 s on 32 vCPUs (AMD EPYC).", "RPBE single point of a bulk crystal, in VASP, 2 runs (1 to 5 atoms): 37 to 344 s each on 16 vCPUs (AMD EPYC, Intel Xeon)."]}